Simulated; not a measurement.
{"formula": "K2LaTa5O15", "space_group": "P4/mbm", "property": "band gap under pressure", "method": {"name": "r²SCAN, from cells of slightly less and more volume with the shape and atoms relaxed, at 0 K", "program": "dft", "known_error": "In our tests of r²SCAN on nine mostly stiff crystals without moments, the gap's dE/d ln V was on average 1.0 eV from the measured one and its dE/dP 7 meV per GPa, though a soft crystal's error per GPa can be many times that."}, "notes": ["The slopes leave out spin–orbit coupling, which can change them.", "The remaining notes are on the crystal's structure and ground state.", "In a wide-gap oxide of Ti, V, Nb, Ta, Mo or W, the gap in r²SCAN is typically 0 to 15% below the measured edge of absorption, by our tests."], "values": {"gap_slope_with_pressure_meV_per_GPa": 16.1, "gap_slope_with_log_volume_eV": -2.91, "least_direct_gap_slope_with_log_volume_eV": -2.3, "hydrostatic_bulk_modulus_GPa": 181}, "structure": {"cell": {"a": 12.606, "c": 3.921}, "sites": [["K", "4g", 0.1696, 0.6696, 0], ["La", "2a", 0, 0, 0], ["Ta", "2c", 0, 0.5, 0.5], ["Ta", "8j", 0.0765, 0.2144, 0.5], ["O", "2d", 0, 0.5, 0], ["O", "4h", 0.2838, 0.7838, 0.5], ["O", "8i", 0.0776, 0.1947, 0], ["O", "8j", 0.0019, 0.6571, 0.5], ["O", "8j", 0.0615, 0.8667, 0.5]], "relaxed_in": "r²SCAN", "starting_structure": "a calculated one from the Materials Project"}, "ground_state": {"method": "r²SCAN", "program": "dft", "energy_above_hull_meV_per_atom": 0, "band_gap_eV": 3.1, "band_gap_with_spin_orbit_eV": 3.07, "magnetic_order": "none"}, "notes_on_the_results": {"notes": ["With 2% less and more volume (steps of 0.02 in ln V), and the shape and atoms relaxed, the pressure changes by +3.73 and −3.50 GPa, which is a bulk modulus of 181 GPa. Each 1% of volume changes a by 0.37% and c by 0.27%.", "The r²SCAN gap changes by +59 meV when squeezed and by −57 meV when stretched, so dE/d ln V is −2.91 eV and dE/dP is 16.1 meV per GPa.", "The least direct gap changes by +43 meV when squeezed and by −49 meV when stretched, so its dE/d ln V is −2.30 eV and its dE/dP is 12.7 meV per GPa."]}, "run_times": {"this_property": ["r²SCAN relaxation in a fixed cell, 5 runs (46 atoms, 90 k-points): from 22 s (1 step) to 43 s (5 steps) on 16 vCPUs (AMD EPYC), summing to 2.8 min.", "r²SCAN single point with band energies, 3 runs (46 atoms, 16 k-points, bands at 15 k-points): 10 to 11 s each on 16 vCPUs (AMD EPYC), summing to 31 s.", "Together these used 53 vCPU-minutes."]}}